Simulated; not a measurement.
{"subject": "A step of wet etching: the Ge–O bond of Ge(OH)₃–OSiH₃, attacked in water by OH⁻, with 3 further water molecules", "context": "The cluster is a free molecule that stands for one site of SiGe's oxide, with no lattice to hold it. The etchant is met in TMAH, KOH and ammonia baths. Clusters and etchants are crossed systematically, so this needn't be a workable etch, and one step's rate isn't a film's etch rate.", "cluster_smiles": "[OH][Ge:1]([OH])([OH])[O:2][SiH3]", "etchant_smiles": "[OH-:3]", "numbered_atoms": "1 is the centre, 2 leaves it, and 3 or an atom like it attacks. Protons on N, O, S and halogens are free to move, so the names are of the starting forms.", "total_charge": -1, "method": {"search": "A learned potential (OrbMol-v2), with a correction for the solvent that we fitted to DFT, searched at random for the complexes, intermediates and saddles, with protons passing directly or by way of the other molecules. It kept only paths on which the named etchant breaks the named bond, though a water may bind the centre too, and which leave the cluster's other bonds whole. So an attack by another of the molecules, on another bond or on a capping group may be faster. Most of that search ran on a quicker network that we taught to copy the potential, which then refined the lowest. All structures are closed shells, so no path by way of radicals, or of the solid's own electrons and holes, was searched.", "structures_and_vibrations": "B3LYP-D4 in PySCF, in a C-PCM continuum of water with SMD's radii (but at least 2 Å for metals), then converged the lowest candidates, followed each saddle downhill to both its ends by relaxations in short steps, and gave the vibrations, by differences of its forces. Its basis is def2-SVP on H to F, and def2-TZVP on heavier atoms without the main groups' f functions, with diffuse functions on N, chalcogens and halogens. Every structure, vibration and energy here is from DFT or beyond. ", "energies": "Final energies are single points by PySCF, in the def2-TZVPD basis with density fitting, in SMD's continuum of water at 25 °C, with SMD18's radii for Br and I and at least 2 Å for each metal. Elements past Kr have def2's scalar-relativistic core potentials, and there is no other relativity, no spin–orbit coupling and no counterpoise correction. The second continuum is C-PCM, with 1.2 times the van der Waals radii (1.32 Å for H, and at least 2.4 Å for metals) and no surface tensions. The values in a vacuum are on the same structures. There most ions with two or more negative charges don't bind their last electrons, which only the basis holds in. CCSD(T) is a composite estimate of its basis limit in a vacuum, with ωB97M-V's solvation energy added: Hartree–Fock in quadruple zeta, MP2's correlation extrapolated from triple and quadruple zeta (both by PySCF), and Psi4's DLPNO-CCSD(T) less its local MP2 in triple zeta, with its normal cut-offs, but for a tight one on pairs and looser ones on triples. The bases are jun-cc-pV(n+d)Z for H, B to F and Al to Cl, cc-pwCVnZ for the d block, and aug-cc-pwCVnZ less its highest diffuse shell for the heavier p block, with core potentials from Cu on. The d block's outer cores and the heavier p block's d shells are correlated, and other cores are frozen. On 14 small reactions of ours, the local approximation was 0.014 eV (0.6% of their mean size) from canonical CCSD(T) on average, and at most 0.04 eV (3%), and bound every complex a little too weakly.", "charges_and_bond_orders": "Charges, Wiberg's bond orders (both in intrinsic atomic orbitals) and frontier levels are ωB97M-V's in SMD. Atoms are numbered by their lines in that point's own structure, and angles are in degrees.", "free_energies": "A free energy adds to each method's energy the zero-point and thermal terms of a rigid rotor and harmonic oscillator, with Grimme's free-rotor entropy for soft modes, at 1 mol/L. Each state is the lowest arrangement that was found for it, with no symmetry number or entropy of conformers, so values are for one bond. Changes of conformer and of hydrogen bonds, the moves of protons away from an intermediate's centre or within the reactants' and products' complexes, and a metal's uptake of water are all taken to be fast.", "barriers_and_rates": "The barrier is the largest rise in free energy along the path, from the separate reactants, their complex, or any intermediate that is reached before that rise's top. B3LYP-D4, with estimated thermal terms, judges which minima off the path are so reached. But where such a minimum seemed deep enough to raise the barrier, and its way in lay within about 30 kJ/mol of that top, ωB97M-V at 25 °C settles it for all methods. Every method's barrier is along the path that is lowest by ωB97M-V, which needn't be its own lowest. Rates are Eyring's, with no tunnelling or recrossing. The continuum is that of pure water at 25 °C at every temperature, which is a rough stand-in for a hot or concentrated bath, and its own entropy is counted in the energy. Bringing molecules together costs a gas's entropy here, so a barrier from the separate reactants probably grows too fast with temperature, by roughly 15 kJ/mol in 100 K, and these rates give no reliable activation energy."}, "known_errors": "These calculations missed their check against measurements, in every method. On 31 measured rates of molecules in water, ωB97M-V's barriers are 13 kJ/mol (17%) off on average, which is over a hundredfold in rate. It orders 49 of 53 clearly different pairs of molecules' rates rightly, but its differences are about as far off as the measured ones are large. Against 19 etch rates of Si, Ge and their compounds, each taken as one site's barrier, it's 27 kJ/mol (30%) off, and orders only 16 of 21 clear pairs rightly, so it doesn't predict selectivities. Its 22 activation energies are 30 kJ/mol (51%) too low on average. No molecule tested an oxidation, fluoride's attack on Si, or any bond of Si or Ge but Si–O, and nothing tested HfO₂, ZrO₂, a low-k film or any III–V compound but AlN. Water's own path also runs in such a bath, so a barrier above water's doesn't mean that this etchant slows the step. In our own tests, three new searches in place of the one, with an earlier and less thorough way of following them up, moved 102 barriers by 4 kJ/mol (6%) on average, 13 of them by over 10, and by at most 26. Converging and vibrating the structures again in a triple-zeta basis on every atom moved 21 smaller cases' barriers by 1.2 kJ/mol (1.4%) on average, and by at most 4. The forces leave out the grid's response. Adding it, on a finer grid, moved 34 structures' free energies by 0.3 kJ/mol on average (0.4% of a typical barrier), and by at most 3.", "separate_reactants": {"about": "The zero of every level is the cluster alone at 1 mol/L, and the etchant together with its waters at 1 mol/L, each in the continuum.", "cluster": {"centre": "Ge2", "centre's_charge": 1.8, "centre's_neighbours": [{"atoms": "Ge2–O5", "group": "O(Si), which leaves", "length_ang": 1.762, "bond_order": 0.74, "charge": -0.98, "hydrogen_bonds_accepted": 0}, {"atoms": "Ge2–O1", "group": "OH", "length_ang": 1.772, "bond_order": 0.78, "charge": -0.86, "hydrogen_bonds_accepted": 0, "angle_from_the_leaving_atom": 102}, {"atoms": "Ge2–O3", "group": "OH", "length_ang": 1.771, "bond_order": 0.78, "charge": -0.87, "hydrogen_bonds_accepted": 0, "angle_from_the_leaving_atom": 113}, {"atoms": "Ge2–O4", "group": "OH", "length_ang": 1.771, "bond_order": 0.78, "charge": -0.87, "hydrogen_bonds_accepted": 0, "angle_from_the_leaving_atom": 112}], "highest_filled_eV": -11.138, "lowest_empty_eV": 0.47, "imaginary_modes_counted_as_real_per_cm": ["2i"]}, "etchant_with_its_waters": {"molecules": "OH⁻ + 3 H₂O", "highest_filled_eV": -9.85}}, "mechanism": "associative: the centre takes a new group, and the bond breaks afterwards", "lowest_path_found": [{"point": "the reactants' complex", "molecules": "GeSiH₅O₄⁻ + 4 H₂O", "free_energy_at_25_C_kJ_per_mol": {"ωB97M-V": -7.3, "PBE0-D3(BJ)": -7.9, "r²SCAN-D4": -15.2, "LC-ωPBE-D3(BJ)": 1.2, "CCSD(T)": -8.9, "ωB97M-V in C-PCM": -14.4}, "energy_without_thermal_terms_by_ωB97M-V_kJ_per_mol": -90.7, "centre": "Ge2", "centre's_charge": 1.7, "centre's_neighbours": [{"atoms": "Ge2–O5", "group": "O(Si), which leaves", "length_ang": 1.791, "bond_order": 0.69, "charge": -0.99, "hydrogen_bonds_accepted": 0}, {"atoms": "Ge2–O1", "group": "OH", "length_ang": 1.795, "bond_order": 0.73, "charge": -0.92, "hydrogen_bonds_accepted": 0, "angle_from_the_leaving_atom": 102}, {"atoms": "Ge2–O3", "group": "OH", "length_ang": 1.796, "bond_order": 0.73, "charge": -0.91, "hydrogen_bonds_accepted": 0, "angle_from_the_leaving_atom": 102}, {"atoms": "Ge2–O4", "group": "O", "length_ang": 1.723, "bond_order": 0.99, "charge": -1.03, "hydrogen_bonds_accepted": 2, "angle_from_the_leaving_atom": 114}]}, {"point": "saddle 1", "what": "Between the two ends of its descents, Ge2–O9 forms and H20 moves from O9 to O10.", "unstable_mode_per_cm": "92i", "that_mode_mostly_changes": ["Ge2–O9"], "free_energy_at_25_C_kJ_per_mol": {"ωB97M-V": 20.4, "PBE0-D3(BJ)": 22.4, "r²SCAN-D4": 10.6, "LC-ωPBE-D3(BJ)": 30.4, "CCSD(T)": 29.8, "ωB97M-V in C-PCM": 5.1}, "energy_without_thermal_terms_by_ωB97M-V_kJ_per_mol": -60.6, "centre": "Ge2", "centre's_charge": 1.72, "centre's_neighbours": [{"atoms": "Ge2–O5", "group": "O(Si), which leaves", "length_ang": 1.817, "bond_order": 0.64, "charge": -1.01, "hydrogen_bonds_accepted": 0}, {"atoms": "Ge2–O1", "group": "OH", "length_ang": 1.795, "bond_order": 0.73, "charge": -0.89, "hydrogen_bonds_accepted": 0, "angle_from_the_leaving_atom": 95}, {"atoms": "Ge2–O3", "group": "OH", "length_ang": 1.783, "bond_order": 0.77, "charge": -0.9, "hydrogen_bonds_accepted": 0, "angle_from_the_leaving_atom": 96}, {"atoms": "Ge2–O4", "group": "OH", "length_ang": 1.774, "bond_order": 0.79, "charge": -0.91, "hydrogen_bonds_accepted": 0, "angle_from_the_leaving_atom": 98}, {"atoms": "Ge2–O9", "group": "OH₂", "length_ang": 2.365, "bond_order": 0.22, "charge": -0.78, "hydrogen_bonds_accepted": 0, "angle_from_the_leaving_atom": 174}], "other_changing_bonds": [{"atoms": "O9–H20", "length_ang": 1.033, "bond_order": 0.65}, {"atoms": "O10–H20", "length_ang": 1.523, "bond_order": 0.21}]}, {"point": "intermediate 1", "what": "an adduct", "molecules": "GeSiH₇O₅⁻ + 3 H₂O", "free_energy_at_25_C_kJ_per_mol": {"ωB97M-V": -27.5, "PBE0-D3(BJ)": -18.9, "r²SCAN-D4": -30.2, "LC-ωPBE-D3(BJ)": -16.6, "CCSD(T)": -15.6, "ωB97M-V in C-PCM": -36.8}, "energy_without_thermal_terms_by_ωB97M-V_kJ_per_mol": -114.7, "centre": "Ge2", "centre's_charge": 1.71, "centre's_neighbours": [{"atoms": "Ge2–O5", "group": "O(Si), which leaves", "length_ang": 1.893, "bond_order": 0.55, "charge": -1.02, "hydrogen_bonds_accepted": 0}, {"atoms": "Ge2–O1", "group": "OH", "length_ang": 1.828, "bond_order": 0.67, "charge": -0.86, "hydrogen_bonds_accepted": 1, "angle_from_the_leaving_atom": 89}, {"atoms": "Ge2–O3", "group": "OH", "length_ang": 1.818, "bond_order": 0.7, "charge": -0.9, "hydrogen_bonds_accepted": 0, "angle_from_the_leaving_atom": 91}, {"atoms": "Ge2–O4", "group": "OH", "length_ang": 1.826, "bond_order": 0.67, "charge": -0.85, "hydrogen_bonds_accepted": 1, "angle_from_the_leaving_atom": 89}, {"atoms": "Ge2–O8", "group": "OH", "length_ang": 1.887, "bond_order": 0.58, "charge": -0.88, "hydrogen_bonds_accepted": 1, "angle_from_the_leaving_atom": 178}]}, {"point": "saddle 2", "what": "Between the two ends of its descents, Ge2–O5 breaks.", "unstable_mode_per_cm": "80i", "that_mode_mostly_changes": ["Ge2–O5"], "free_energy_at_25_C_kJ_per_mol": {"ωB97M-V": 1.9, "PBE0-D3(BJ)": 5.6, "r²SCAN-D4": -4.3, "LC-ωPBE-D3(BJ)": 10.6, "CCSD(T)": 6.7, "ωB97M-V in C-PCM": -5.0}, "energy_without_thermal_terms_by_ωB97M-V_kJ_per_mol": -79.5, "centre": "Ge2", "centre's_charge": 1.74, "centre's_neighbours": [{"atoms": "Ge2–O5", "group": "O(Si), which leaves", "length_ang": 2.559, "bond_order": 0.16, "charge": -1.04, "hydrogen_bonds_accepted": 2}, {"atoms": "Ge2–O1", "group": "OH", "length_ang": 1.782, "bond_order": 0.76, "charge": -0.87, "hydrogen_bonds_accepted": 0, "angle_from_the_leaving_atom": 75}, {"atoms": "Ge2–O3", "group": "OH", "length_ang": 1.788, "bond_order": 0.75, "charge": -0.87, "hydrogen_bonds_accepted": 0, "angle_from_the_leaving_atom": 81}, {"atoms": "Ge2–O4", "group": "OH", "length_ang": 1.783, "bond_order": 0.75, "charge": -0.86, "hydrogen_bonds_accepted": 1, "angle_from_the_leaving_atom": 85}, {"atoms": "Ge2–O7", "group": "OH", "length_ang": 1.799, "bond_order": 0.72, "charge": -0.9, "hydrogen_bonds_accepted": 0, "angle_from_the_leaving_atom": 171}]}, {"point": "the products' complex", "molecules": "GeH₄O₄ + SiH₃O⁻ + 3 H₂O", "free_energy_at_25_C_kJ_per_mol": {"ωB97M-V": -15.2, "PBE0-D3(BJ)": -21.0, "r²SCAN-D4": -26.9, "LC-ωPBE-D3(BJ)": -9.3, "CCSD(T)": -15.9, "ωB97M-V in C-PCM": -24.8}, "energy_without_thermal_terms_by_ωB97M-V_kJ_per_mol": -96.4, "centre": "Ge2", "centre's_charge": 1.76, "centre's_neighbours": [{"atoms": "Ge2–O5", "group": "O(Si), which leaves", "length_ang": 3.528, "bond_order": 0, "charge": -1.03, "hydrogen_bonds_accepted": 3}, {"atoms": "Ge2–O1", "group": "OH", "length_ang": 1.774, "bond_order": 0.78, "charge": -0.91, "hydrogen_bonds_accepted": 0}, {"atoms": "Ge2–O3", "group": "OH", "length_ang": 1.769, "bond_order": 0.79, "charge": -0.92, "hydrogen_bonds_accepted": 0}, {"atoms": "Ge2–O4", "group": "OH", "length_ang": 1.781, "bond_order": 0.76, "charge": -0.91, "hydrogen_bonds_accepted": 0}, {"atoms": "Ge2–O7", "group": "OH", "length_ang": 1.778, "bond_order": 0.78, "charge": -0.88, "hydrogen_bonds_accepted": 0}]}], "barrier": {"at_25_C_kJ_per_mol": {"ωB97M-V": 29.3, "PBE0-D3(BJ)": 30.3, "r²SCAN-D4": 25.9, "LC-ωPBE-D3(BJ)": 30.4, "CCSD(T)": 38.7, "ωB97M-V in C-PCM": 31.8}, "range_over_the_methods_kJ_per_mol": 12.8, "that_range_as_percent_of_ωB97M-V's_barrier": 44, "by_ωB97M-V_it_runs": "from intermediate 1 to saddle 2", "its_parts_by_ωB97M-V_kJ_per_mol": {"energy_in_a_vacuum": 41.1, "the_continuum": -5.8, "zero_point_energy": -4.8, "thermal_enthalpy": 0.0, "minus_T_times_entropy": -1.2}, "the_same_rise_by_the_structures'_B3LYP-D4_kJ_per_mol": 23.9}, "rates": [{"celsius": 25, "barrier_by_ωB97M-V_kJ_per_mol": 29.3, "log10_of_the_rate_per_second_with_1_mol_per_L_of_etchant": {"ωB97M-V": 7.7, "PBE0-D3(BJ)": 7.5, "r²SCAN-D4": 8.3, "LC-ωPBE-D3(BJ)": 7.5, "CCSD(T)": 6.0, "ωB97M-V in C-PCM": 7.2}}, {"celsius": 80, "barrier_by_ωB97M-V_kJ_per_mol": 33.0, "log10_of_the_rate_per_second_with_1_mol_per_L_of_etchant": {"ωB97M-V": 8.0, "PBE0-D3(BJ)": 7.7, "r²SCAN-D4": 8.9, "LC-ωPBE-D3(BJ)": 6.5, "CCSD(T)": 6.6, "ωB97M-V in C-PCM": 8.2}}], "another_path": {"mechanism": "associative: the centre takes a new group, and the bond breaks afterwards", "points": ["the reactants' complex", {"point": "saddle 3", "what": "Between the two ends of its descents, Ge2–O8 forms and H13 moves from O7 to O4.", "unstable_mode_per_cm": "836i", "that_mode_mostly_changes": ["O7–H13", "O4–H13"], "free_energy_at_25_C_kJ_per_mol": {"ωB97M-V": 26.2, "PBE0-D3(BJ)": 29.2, "r²SCAN-D4": 13.5, "LC-ωPBE-D3(BJ)": 36.4, "CCSD(T)": 36.9, "ωB97M-V in C-PCM": 18.0}, "energy_without_thermal_terms_by_ωB97M-V_kJ_per_mol": -47.9, "note": "By ωB97M-V, with the thermal terms, it lies under a neighbouring minimum, and so is no barrier from that side.", "centre": "Ge2", "centre's_charge": 1.69, "centre's_neighbours": [{"atoms": "Ge2–O5", "group": "O(Si), which leaves", "length_ang": 1.846, "bond_order": 0.6, "charge": -1.01, "hydrogen_bonds_accepted": 0}, {"atoms": "Ge2–O1", "group": "OH", "length_ang": 1.805, "bond_order": 0.71, "charge": -0.89, "hydrogen_bonds_accepted": 0, "angle_from_the_leaving_atom": 93}, {"atoms": "Ge2–O3", "group": "OH", "length_ang": 1.808, "bond_order": 0.7, "charge": -0.9, "hydrogen_bonds_accepted": 0, "angle_from_the_leaving_atom": 96}, {"atoms": "Ge2–O4", "group": "OH", "length_ang": 1.74, "bond_order": 0.91, "charge": -0.99, "hydrogen_bonds_accepted": 0, "angle_from_the_leaving_atom": 100}, {"atoms": "Ge2–O8", "group": "OH₂", "length_ang": 2.277, "bond_order": 0.25, "charge": -0.74, "hydrogen_bonds_accepted": 0, "angle_from_the_leaving_atom": 170}], "other_changing_bonds": [{"atoms": "O4–H13", "length_ang": 1.205, "bond_order": 0.43}, {"atoms": "O7–H13", "length_ang": 1.217, "bond_order": 0.43}]}, {"point": "intermediate 2", "what": "an adduct", "molecules": "GeSiH₈O₅ + OH⁻ + 2 H₂O", "free_energy_at_25_C_kJ_per_mol": {"ωB97M-V": 26.9, "PBE0-D3(BJ)": 29.8, "r²SCAN-D4": 14.5, "LC-ωPBE-D3(BJ)": 35.8, "CCSD(T)": 40.1, "ωB97M-V in C-PCM": 15.3}, "energy_without_thermal_terms_by_ωB97M-V_kJ_per_mol": -58.2, "centre": "Ge2", "centre's_charge": 1.71, "centre's_neighbours": [{"atoms": "Ge2–O5", "group": "O(Si), which leaves", "length_ang": 1.861, "bond_order": 0.59, "charge": -1.02, "hydrogen_bonds_accepted": 0}, {"atoms": "Ge2–O1", "group": "OH", "length_ang": 1.806, "bond_order": 0.71, "charge": -0.89, "hydrogen_bonds_accepted": 0, "angle_from_the_leaving_atom": 94}, {"atoms": "Ge2–O3", "group": "OH", "length_ang": 1.806, "bond_order": 0.71, "charge": -0.89, "hydrogen_bonds_accepted": 0, "angle_from_the_leaving_atom": 94}, {"atoms": "Ge2–O4", "group": "OH", "length_ang": 1.777, "bond_order": 0.78, "charge": -0.92, "hydrogen_bonds_accepted": 0, "angle_from_the_leaving_atom": 95}, {"atoms": "Ge2–O8", "group": "OH₂", "length_ang": 2.068, "bond_order": 0.36, "charge": -0.71, "hydrogen_bonds_accepted": 0, "angle_from_the_leaving_atom": 173}]}, {"point": "saddle 4", "what": "Between the two ends of its descents, H18 moves from O9 to O7 and H21 moves from O8 to O9.", "unstable_mode_per_cm": "940i", "that_mode_mostly_changes": ["O9–H18", "O7–H18"], "free_energy_at_25_C_kJ_per_mol": {"ωB97M-V": 23.7, "PBE0-D3(BJ)": 24.5, "r²SCAN-D4": 6.7, "LC-ωPBE-D3(BJ)": 31.0, "CCSD(T)": 39.0, "ωB97M-V in C-PCM": 12.2}, "energy_without_thermal_terms_by_ωB97M-V_kJ_per_mol": -51.1, "note": "By ωB97M-V, with the thermal terms, it lies under a neighbouring minimum, and so is no barrier from that side.", "centre": "Ge2", "centre's_charge": 1.71, "centre's_neighbours": [{"atoms": "Ge2–O5", "group": "O(Si), which leaves", "length_ang": 1.867, "bond_order": 0.58, "charge": -1.02, "hydrogen_bonds_accepted": 0}, {"atoms": "Ge2–O1", "group": "OH", "length_ang": 1.808, "bond_order": 0.71, "charge": -0.89, "hydrogen_bonds_accepted": 0, "angle_from_the_leaving_atom": 93}, {"atoms": "Ge2–O3", "group": "OH", "length_ang": 1.806, "bond_order": 0.71, "charge": -0.89, "hydrogen_bonds_accepted": 0, "angle_from_the_leaving_atom": 93}, {"atoms": "Ge2–O4", "group": "OH", "length_ang": 1.788, "bond_order": 0.76, "charge": -0.9, "hydrogen_bonds_accepted": 0, "angle_from_the_leaving_atom": 93}, {"atoms": "Ge2–O8", "group": "OH₂", "length_ang": 2.027, "bond_order": 0.4, "charge": -0.73, "hydrogen_bonds_accepted": 0, "angle_from_the_leaving_atom": 174}], "other_changing_bonds": [{"atoms": "O7–H18", "length_ang": 1.214, "bond_order": 0.43}, {"atoms": "O8–H21", "length_ang": 1.049, "bond_order": 0.62}, {"atoms": "O9–H18", "length_ang": 1.213, "bond_order": 0.43}, {"atoms": "O9–H21", "length_ang": 1.485, "bond_order": 0.23}]}, "intermediate 1", "saddle 2", "the products' complex"], "barrier_at_25_C_kJ_per_mol": {"ωB97M-V": 34.1, "PBE0-D3(BJ)": 37.7, "r²SCAN-D4": 29.8, "LC-ωPBE-D3(BJ)": 36.4, "CCSD(T)": 49.0, "ωB97M-V in C-PCM": 32.4}}, "net_reaction": {"about": "That bond's reaction with the neutral reagent, between separate molecules in the continuum with no explicit water, each at 1 mol/L but for water, which is pure. Against eight measured equilibria, ωB97M-V's net reactions are 28 kJ/mol (109%) too favourable for the four in which HF replaces a borate's OH, and 6 (47%) off on average for the rest.", "smiles": "O + [OH][Ge]([OH])([OH])[O][SiH3] >> O[SiH3] + [OH][Ge]([OH])([OH])[OH]", "free_energy_at_25_C_kJ_per_mol": {"ωB97M-V": 0.3, "PBE0-D3(BJ)": 0.3, "r²SCAN-D4": -0.8, "LC-ωPBE-D3(BJ)": 1.9, "CCSD(T)": 1.5, "ωB97M-V in C-PCM": 1.9}, "energy_without_thermal_terms_by_ωB97M-V_kJ_per_mol": 11.6}, "other_saddles_or_held_points": {"about": "These are the structures' own B3LYP-D4 energies, with no thermal terms, above the reactants' complex. None is on the paths above.", "list": [{"between": ["the reactants' complex", "an adduct"], "is_a_saddle": true, "energy_kJ_per_mol": 49.6, "changing_bonds_ang": ["Ge–O 2.46"]}, {"between": ["intermediate 2", "an adduct"], "is_a_saddle": true, "energy_kJ_per_mol": 51.0, "changing_bonds_ang": ["O–H 1.23", "O–H 1.20"]}]}, "starts_in_the_search": 9854, "series": ["Ge–OSiH₃, with OH or F on the centre, in which what changes is the number of F groups on the centre", "Ge(OH)₃–OSiH₃ with each etchant"], "structures_ang": {"the separate cluster": ["O 1.865 -1.162 -1.121", "Ge 0.266 -0.451 -0.840", "O -0.191 0.815 -1.991", "O -1.086 -1.580 -1.021", "O 0.420 0.152 0.808", "Si -0.483 0.978 1.921", "H 1.944 -1.561 -2.004", "H 0.478 1.516 -2.065", "H -0.996 -2.368 -0.460", "H -0.630 2.396 1.510", "H 0.240 0.899 3.210", "H -1.827 0.366 2.054"], "the reactants' complex": ["O 1.248 0.126 -1.782", "Ge 1.037 -0.477 -0.106", "O 0.365 -2.141 -0.191", "O 0.185 0.590 0.945", "O 2.727 -0.785 0.401", "Si 3.675 -0.277 1.645", "O -2.283 -1.515 -0.869", "O -2.246 -0.248 1.517", "O -1.411 0.668 -2.431", "O -1.136 2.484 -0.340", "H 0.355 0.335 -2.152", "H -0.580 -2.095 -0.464", "H -0.580 1.809 0.161", "H 3.843 1.199 1.626", "H 5.002 -0.920 1.485", "H 3.098 -0.669 2.957", "H -3.040 -2.103 -1.006", "H -2.795 0.550 1.547", "H -2.425 -1.076 0.012", "H -1.410 1.378 -1.746", "H -1.797 -0.109 -1.971", "H -0.522 3.194 -0.578", "H -1.308 0.084 1.341"], "saddle 1": ["O 1.498 0.822 -2.312", "Ge 1.125 -0.027 -0.776", "O 0.242 -1.573 -0.876", "O 1.083 0.881 0.747", "O 2.783 -0.751 -0.606", "Si 3.904 -0.728 0.586", "O -2.509 -1.273 -0.892", "O -3.132 -0.181 1.494", "O -0.947 1.027 -1.209", "O -1.348 1.673 1.212", "H 0.701 1.301 -2.592", "H -0.740 -1.490 -0.892", "H 0.166 1.245 0.993", "H 4.395 0.648 0.862", "H 5.053 -1.557 0.142", "H 3.379 -1.295 1.856", "H -2.815 -0.968 0.006", "H -2.453 0.581 1.452", "H -3.136 -1.947 -1.189", "H -1.213 1.385 -0.277", "H -1.624 0.352 -1.410", "H -1.545 2.596 1.428", "H -2.868 -0.720 2.254"], "intermediate 1": ["O 1.199 -1.072 0.936", "Ge -0.260 -1.125 -0.164", "O -0.918 -2.756 -0.622", "O -1.025 0.416 -0.776", "O 0.895 -1.116 -1.664", "Si 0.809 -0.409 -3.128", "O 0.738 2.548 -0.224", "O -1.419 -1.059 1.324", "O -1.441 1.115 2.902", "O 1.271 1.362 2.286", "H 1.995 -1.112 0.381", "H -0.448 -3.071 -1.410", "H -1.779 0.656 -0.215", "H 1.062 1.056 -3.080", "H 1.850 -1.013 -4.004", "H -0.511 -0.617 -3.788", "H 0.119 1.845 -0.520", "H -1.333 -1.851 1.875", "H -1.477 0.314 2.308", "H 0.337 1.392 2.596", "H -1.991 1.780 2.462", "H 1.327 0.478 1.854", "H 1.000 2.241 0.672"], "saddle 2": ["O 1.601 -1.526 -0.086", "Ge 1.345 -0.326 1.205", "O 2.147 1.269 1.109", "O -0.249 -0.297 2.002", "O 0.092 0.621 -0.815", "Si 0.658 1.473 -2.071", "O 2.370 -1.159 2.427", "O -1.747 -1.230 -1.461", "O -1.890 -2.414 1.065", "O -1.784 1.590 0.740", "H 1.085 -1.214 -0.851", "H 1.650 1.873 0.534", "H -0.859 0.394 1.639", "H -0.438 1.977 -2.952", "H 1.577 0.675 -2.937", "H 1.434 2.672 -1.621", "H 2.365 -0.699 3.280", "H -1.329 -1.807 -2.118", "H -1.052 -0.545 -1.243", "H -1.893 -2.082 0.138", "H -1.310 -1.767 1.517", "H -2.637 1.220 0.470", "H -1.135 1.301 0.030"], "the products' complex": ["O 1.264 -2.148 1.138", "Ge 1.499 -0.504 1.760", "O 2.111 0.604 0.525", "O 0.033 0.138 2.541", "O 0.279 0.763 -1.298", "Si 0.390 1.549 -2.703", "O 2.722 -0.743 3.028", "O -0.260 -1.845 -1.068", "O -2.799 -1.388 0.097", "O -1.562 1.019 0.510", "H 0.701 -2.118 0.312", "H 1.427 0.706 -0.223", "H -0.591 0.514 1.865", "H -0.611 2.655 -2.820", "H 0.164 0.653 -3.879", "H 1.734 2.175 -2.902", "H 2.904 0.070 3.525", "H -1.174 -1.821 -0.708", "H -0.046 -0.881 -1.227", "H -2.469 -0.479 0.302", "H -2.878 -1.825 0.958", "H -1.962 1.901 0.506", "H -0.875 1.005 -0.238"], "saddle 3": ["O 1.319 1.104 -1.946", "Ge 0.511 -0.278 -1.111", "O 1.578 -1.687 -0.728", "O -0.978 -0.041 -0.242", "O -0.148 -0.964 -2.693", "Si -1.678 -1.308 -3.148", "O -1.119 0.455 2.125", "O 1.688 0.529 0.664", "O 0.949 -1.043 2.780", "O 0.324 2.637 1.793", "H 1.902 1.582 -1.338", "H 1.415 -2.376 -1.392", "H -1.038 0.198 0.938", "H -2.318 -2.325 -2.270", "H -2.551 -0.103 -3.165", "H -1.631 -1.859 -4.529", "H -2.041 0.359 2.403", "H 1.576 -0.093 1.427", "H 1.283 1.372 0.991", "H 1.317 -0.761 3.630", "H 0.093 -0.531 2.677", "H -0.348 1.919 1.990", "H -0.106 3.217 1.147"], "intermediate 2": ["O 1.387 1.269 -1.615", "Ge 0.682 -0.234 -0.905", "O 1.746 -1.668 -0.635", "O -0.917 -0.171 -0.133", "O 0.038 -0.859 -2.536", "Si -1.472 -1.200 -3.053", "O -1.121 0.665 2.333", "O 1.636 0.452 0.797", "O 0.810 -0.906 2.931", "O 0.410 2.624 1.721", "H 1.135 1.313 -2.551", "H 1.577 -2.311 -1.342", "H -0.978 0.160 0.828", "H -2.117 -2.280 -2.259", "H -2.367 -0.012 -3.022", "H -1.379 -1.664 -4.463", "H -2.010 0.698 2.711", "H 1.440 -0.142 1.583", "H 1.275 1.347 1.073", "H 0.572 -1.819 2.713", "H -0.047 -0.359 2.803", "H -0.307 1.951 2.010", "H 0.007 3.145 1.011"], "saddle 4": ["O 1.325 1.151 -1.729", "Ge 0.657 -0.325 -0.927", "O 1.726 -1.749 -0.622", "O -0.959 -0.250 -0.167", "O -0.004 -1.026 -2.525", "Si -1.513 -1.378 -3.035", "O -1.069 0.614 2.393", "O 1.578 0.428 0.714", "O 0.869 -0.759 2.827", "O 0.302 2.691 1.513", "H 1.065 1.136 -2.663", "H 1.552 -2.413 -1.308", "H -0.994 0.077 0.775", "H -2.165 -2.431 -2.209", "H -2.406 -0.187 -3.045", "H -1.421 -1.888 -4.430", "H -1.848 0.452 2.943", "H -0.141 -0.096 2.720", "H 1.232 1.340 0.911", "H 1.359 -0.427 3.592", "H 1.373 -0.111 1.590", "H -0.346 2.036 1.902", "H -0.170 3.114 0.780"]}, "run_times": ["search by a learned potential (OrbMol-v2) plus a model of solvation, 3 runs (11 to 23 atoms): 72 to 1,347 s each on 16 vCPUs (AMD EPYC).", "convergence of saddles, with the descents to their ends, by B3LYP-D4 in C-PCM water, in PySCF, 6 runs (23 atoms): 304 to 613 s each on 8 vCPUs (AMD EPYC).", "relaxation of the lowest candidates by B3LYP-D4 in C-PCM water, in PySCF, 4 runs (23 atoms): 349 to 406 s each on 8 vCPUs (AMD EPYC).", "vibrations by B3LYP-D4 in C-PCM water, in PySCF, 8 runs (23 atoms): 443 to 700 s each on 16 vCPUs (AMD EPYC, Intel Xeon).", "relaxation of the lowest candidates by B3LYP-D4 in C-PCM water, in PySCF, 5 runs (3 to 12 atoms): 17 to 307 s each on 4 vCPUs (AMD EPYC, Intel Xeon).", "vibrations by B3LYP-D4 in C-PCM water, in PySCF, 5 runs (3 to 12 atoms): 7 to 275 s each on 4 vCPUs (AMD EPYC).", "search by a learned potential (OrbMol-v2) plus a model of solvation, 3 runs (3 to 9 atoms): 10 to 198 s each on 4 vCPUs (AMD EPYC, Intel Xeon).", "def2-TZVPD single points in PySCF, in four functionals in SMD water, and in ωB97M-V also in C-PCM and a vacuum, 13 runs (3 to 23 atoms): 18 to 862 s each on 4 vCPUs (AMD EPYC, Intel Xeon)."]}